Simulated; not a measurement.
{"formula": "Na2Sc2TeS6", "space_group": "C2/m", "property": "refractive index and optical absorption", "method": {"name": "r²SCAN by independent particles, moved to HSE06's gap, without excitons, local fields, phonons or spin–orbit coupling", "program": "dft", "known_error": "In our tests on 54 crystals with direct gaps over 1.2 eV, it missed the refractive index measured below the gap by 3% on average, while Abbe numbers were about a quarter too high, and absorption near the edge was often only half the measured."}, "notes": ["If p, d or f levels of Te form a band edge, spin–orbit coupling mixes them, which can shrink the spread between polarisations.", "The onsets share the error of HSE06's gap. In our tests on 150 semiconductors to which it gave 1 to 4 eV, HSE06 missed the measured gap by 0.3 eV on average, and was up to about 1 eV too narrow in ionic ones.", "Coordinates of k are in the reciprocal axes of the conventional cell.", "The remaining notes are on the crystal's structure and ground state.", "The gap in r²SCAN is typically 20 to 30% too narrow, by our tests.", "With spin–orbit coupling a gap in r²SCAN is usually too narrow, so it needn't be nearer the real one than the gap without."], "caution": "Some of these results are doubtful; see the notes after them.", "structure": {"cell": {"a": 6.542, "b": 11.354, "c": 7.017, "beta": 107.53}, "sites": [["Na", "4g", 0, 0.1636, 0], ["Sc", "4h", 0, 0.3334, 0.5], ["Te", "2c", 0, 0, 0.5], ["S", "4i", 0.268, 0, 0.2832], ["S", "8j", 0.2373, 0.17, 0.7147]], "relaxed_in": "r²SCAN", "starting_structure": "a calculated one from the Alexandria database"}, "values": {"refractive_index_at_long_wavelengths": 2.68, "electronic_permittivity": 7.18, "refractive_index_at_589_nm": 3.01, "refractive_index_at_589_nm_by_polarisation": {"perpendicular to the ab plane": 2.63, "along a": 3.15, "along b": 3.21}, "birefringence_at_long_wavelengths": 0.37, "birefringence_at_589_nm": 0.582, "abbe_number": 5.1, "onset_of_direct_absorption_at_1_per_μm_eV": 2.83, "onset_above_band_gap_eV": 0.04, "onset_of_direct_absorption_at_10_per_μm_eV": 2.91, "direct_absorption_at_589_nm_per_μm": 0, "efficiency_of_an_ideal_solar_cell_0.5_μm_thick_by_direct_absorption_percent": 6.6}, "ground_state": {"method": "r²SCAN", "program": "dft", "energy_above_hull_meV_per_atom": 34, "magnetic_order": "none"}, "notes_on_the_results": {"notes": ["Every transition is moved up by 0.51 eV, which makes the least direct gap 2.83 eV, as in HSE06. The band gap in HSE06 is 2.79 eV, and without phonons nothing is absorbed between the two.", "The transition across r²SCAN's least direct gap, at a point near k = (0, 0.48, 0), is allowed: its Kane energy 2|p|²/m is 1.54 eV, as a mean over polarisations.", "Some polarisation reaches 1 per μm at 2.83 eV, and at 3.05 eV all of them do, a spread of 0.22 eV. The first polarisation lies along b and the last nearly perpendicular to the ab plane, 90° apart.", "Up to 10 eV, the mean ε₂, smoothed by 0.1 eV, has peaks of 12 at 3.2 eV and 12 at 4.6 eV.", "Sunlight (AM1.5G) offers 3.2 mA/cm² above the band gap of 2.79 eV, of which a film 500 nm thick on a mirror, with no reflection at its front, absorbs 2.9. With only the radiative loss of a perfect absorber with that gap, a film's efficiency would be 6.6%.", "Spin–orbit coupling, which is left out, narrows the least direct gap by 0.16 eV, and may move the onsets by as much. The Abbe number would be lower, with the edge so near to blue light."]}, "run_times": {"this_property": ["HSE06 single point with band energies (11 atoms, 36 k-points, bands at 9 k-points): 14 s on 16 vCPUs (AMD EPYC).", "r²SCAN single point with independent-particle optics (11 atoms, 80 k-points, 103 bands, k·p interpolation between the k-points): 58 s on 4 vCPUs (Intel Xeon).", "r²SCAN single point with independent-particle optics (11 atoms, 80 k-points, 1 k-point for the optics, 29 empty bands): 18 s on 4 vCPUs (Intel Xeon).", "Together these used 8.8 vCPU-minutes."]}}